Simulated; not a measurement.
{"formula": "KCrSnO4", "space_group": "Pm", "property": "effective masses", "method": {"name": "r²SCAN+U without spin–orbit coupling or phonons, as the bare bands' conductivity masses, averaged over each edge's carriers at 300 K", "program": "The DFT code and BoltzTraP2 26.3.1"}, "notes": ["A carrier's mass is the harmonic mean over directions.", "The distance to the next band is the least at one k-point, among the states within 0.1 eV of the edge.", "The moments are held in their order, which a real crystal may have lost at 300 K. Another order, even of nearly the same energy, can halve or double a heavy mass.", "Values are capped at 50 mₑ. A heavier mass is only rough, and the interpolation's noise can make it far too light.", "These masses can depend strongly on the U, and with the same U two codes differed by a quarter in one of our tests. Real carriers in such a crystal may hop as small polarons, which are left out.", "The remaining notes are on the crystal's structure and ground state.", "In our tests on oxides, the gap in r²SCAN with a U missed measured ones by 0.5 eV on average, and was about as often too wide as too narrow.", "r²SCAN+U can choose the wrong magnetic order, or give one to a crystal that really has none."], "caution": "Some of these results are doubtful; see the notes after them.", "values": {"electron_mass_mₑ": 0.51, "electron_masses_by_direction_mₑ": {"along a": 0.43, "along b": 0.44, "normal to the ab plane": 0.79}, "electron_density_of_states_mass_mₑ": 0.52, "effective_density_of_conduction_states_at_300_K_per_cm3": 9.4e+18, "distance_to_the_next_conduction_band_of_its_spin_eV": 0.52, "hole_mass_mₑ": 7.5, "hole_masses_by_direction_mₑ": {"along b": 2.6, "at 2° from c": "over 50", "at 2° from the normal to the bc plane": "over 50"}, "hole_density_of_states_mass_mₑ": 14, "effective_density_of_valence_states_at_300_K_per_cm3": 1.3e+21, "distance_to_the_next_valence_band_of_its_spin_eV": 0.16}, "structure": {"cell": {"a": 5.266, "b": 3.113, "c": 6.531, "beta": 104.96}, "sites": [["K", "1a", 0, 0, 0], ["Cr", "1a", 0.15, 0, 0.5098], ["Sn", "1b", 0.6435, 0.5, 0.4911], ["O", "1a", 0.5334, 0, 0.6635], ["O", "1a", 0.7725, 0, 0.3323], ["O", "1b", 0.035, 0.5, 0.6645], ["O", "1b", 0.2488, 0.5, 0.3427]], "relaxed_in": "r²SCAN+U (U = 1 eV on Cr)", "starting_structure": "a calculated one, made by putting other elements into a structure from the Materials Project or the Crystallography Open Database and relaxing it with the learned potential PET-OMat"}, "ground_state": {"method": "r²SCAN+U", "program": "dft", "energy_above_hull_meV_per_atom": 19, "magnetic_order": "antiferromagnetic"}, "notes_on_the_results": {"notes": ["Holes: 2.63 mₑ along b, 57 at 2° from c and 440 at 2° from the normal to the bc plane, with a harmonic mean of 7.50. Their density-of-states mass, with all bands and valleys, is 13.9 mₑ. At the edge's own wavevector, the next band of its spin lies 0.31 eV lower. Among the states within 0.1 eV of the edge, that vertical distance falls to about 0.16 eV.", "The magnetic cell is twice as large as the crystal's primitive cell. That folds the bands, so the next band can be the same one, brought from another wavevector."], "on_the_method": {"known_error": "We have no test on magnets or on bands as narrow as its holes', whose masses depend strongly on the functional and the U, and whose real carriers often hop as small polarons."}}, "run_times": {"this_property": ["r²SCAN+U single point with band energies, 6 runs (14 atoms, 180 k-points, spin-polarised): from 13 s (bands at 1 k-point) to 67 s (bands at 320 k-points) on 16 vCPUs, summing to 4.2 min.", "BoltzTraP2, band interpolation and Boltzmann transport (14 atoms, 8 bands, 506 irreducible k-points): 10 s on 4 vCPUs (Intel Xeon).", "Together these used 68 vCPU-minutes."]}}